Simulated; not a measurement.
{"fragment": "Co(CO)3(NO)", "formula": "CoC3NO4", "face": "CoAl(110)", "about": "Part of a network of reactions for the thermal atomic layer deposition of CoAl on itself. The slab was cut from the crystal at rev-vdW-DF2's lattice (a = 2.839 Å), and is 6.2 Å thick, with its lowest 50% of atoms held and Al and Co outermost. It's the face that NiAl and RhAl have lowest in rev-vdW-DF2, and its surface energy is 5% above that of CoAl's own lowest, (210), at the middle of the film's range of chemical potentials. In rev-vdW-DF2's tests of this slab with Cl, CO and an adatom, a finer k-mesh than the energies' moved an energy of adsorption by up to 0.02 eV (0.8%), a wider cell (where the site was the same) by 0.006 eV (0.3%), and more held layers by 0.04 eV (1.9%), where the percentages are of those energies' mean size. The clean slab has no moment in rev-vdW-DF2, but r²SCAN+rVV10 has a magnetic state that is 41 meV an atom lower, which isn't used.", "method": "Plane-wave PAW DFT. rev-vdW-DF2 made the structures and vibrations, from starts that learned potentials proposed, and r²SCAN+rVV10, optB88-vdW and RPBE are single points on those structures. optB88-vdW is close kin to rev-vdW-DF2, so their agreement shows little, and RPBE has no dispersion, so it binds large fragments too weakly. A star marks what is adsorbed. Each fragment is alone in its cell on a clean face, where a film that grows is crowded and rough. Energies are electronic, with no zero-point energy unless they say so. The slab is Al32Co32, with its lowest 32 atoms held, in a cell of 0.91 nm² by 25 Å, with a dipole correction. Its k-mesh is 2×2 shifted for structures and 3×3 shifted for energies, which are extrapolated from a Gaussian smearing of 0.2 eV. Each energy had a search for lower electronic states. rev-vdW-DF2's also tested for a magnet, and the other methods have spin only where it found one. Free molecules and solids were relaxed in rev-vdW-DF2 too, in cells and meshes of their own, and each method has one cutoff for them and the slab. Atoms count as bonded within 1.22 times the sum of their covalent radii plus 0.1 Å, and hollows of different stacking aren't told apart. Wavenumbers are with the slab held still, so by the reduced mass the stretch of a bond to one of its atoms is too low, by up to about half where that atom is much the lighter.", "search": "The learned potential PET-MAD relaxed 112 starts, which were made by bringing the free molecule down onto the face, and as that could put its centre on the slab, 72 more that were docked. It then tried 96 changes to the lowest. Another learned potential relaxed 144 more starts. DFT relaxed 6 of the proposed structures.", "known_errors": ["Against 9 binding energies of H, O and small molecules on Ru, Rh and Ir, derived from measurements, the mean absolute error was 0.33 eV (29% of the mean size) in rev-vdW-DF2, 0.49 (43%) in r²SCAN+rVV10, 0.33 (29%) in optB88-vdW and 0.29 (25%) in RPBE. In rev-vdW-DF2, all of them were too strong. RPBE's error is mostly that of NH₃ and two alkanes, which it binds too weakly or not at all. In rev-vdW-DF2, 7 differences between them of over 0.2 eV (0.61 on average) were 25% off, and 100% had the right sign. So rev-vdW-DF2 missed our pass mark (0.2 eV and 25%, with differences under 50% off and 85% right in sign). Trends between faces are barely tested. No measured case had a halogen, a precursor or a large ligand, or was on Mo or a compound.", "In all 26 whole reactions that were checked against tabulated enthalpies (of metal halides, carbonyls and RuO₄), all four methods put the way from the gaseous precursor to the film too far uphill, by a mean 1.6 to 1.9 eV a molecule (47% to 57% of the mean size). Their spread doesn't show this error, and how it's shared among the steps is unknown.", "A random 75 early fragments were searched again, about three times as hard and from another seed. In rev-vdW-DF2 that found a state over 0.1 eV lower (3% of a mean formation energy) in 6 of them, by at most 0.8 eV. The larger ones among them had had about 50 to 65 starts on PET-MAD, where later ones have 112."], "first_starts_that_became_something_else_on_PET-MAD": {"Co(CO)2(NO)* + CO*": 11}, "adsorption_energy_eV": {"reaction": "Co(CO)3(NO)(g) → Co(CO)3(NO)*", "rev-vdW-DF2": -2.85, "r²SCAN+rVV10": -3.2, "optB88-vdW": -2.87, "RPBE": -1.1, "range": "2.10 eV, 84% of their mean size (0.35 eV without RPBE)", "signs": "agree"}, "formation_energy_eV": {"reaction": "Co(solid) + 3 CH4(g) + 4 H2O(g) + NH3(g) → Co(CO)3(NO)* + 11.5 H2(g)", "rev-vdW-DF2": 5.76, "r²SCAN+rVV10": 6.86, "optB88-vdW": 5.36, "RPBE": 7.63, "range": "2.27 eV, 35% of their mean size (1.50 eV without RPBE)", "signs": "agree"}, "desorption": {"about": "Whole, by detailed balance with an ideal gas, assuming that every collision sticks with no barrier, on 15 sites a nm². It may react sooner. The adsorbate's atoms vibrate harmonically on a rigid slab, with imaginary modes and those under 50 cm⁻¹ raised to that, which understates the entropy of what is loosely bound.", "°C": [200, 300, 400], "rev-vdW-DF2_zero_point_change_on_adsorbing_eV": -0.05, "free_energy_of_adsorption_at_10_Pa_eV": {"rev-vdW-DF2": [-1.45, -1.15, -0.86], "r²SCAN+rVV10": [-1.8, -1.5, -1.21], "optB88-vdW": [-1.47, -1.18, -0.89], "RPBE": [0.3, 0.59, 0.88]}, "log10_rate_constant_per_s": {"rev-vdW-DF2": [-11.6, -6.4, -2.8], "r²SCAN+rVV10": [-15.4, -9.5, -5.4], "optB88-vdW": [-11.9, -6.6, -3.0], "RPBE": [7.0, 9.0, 10.3], "range": [22.4, 18.5, 15.7], "range_without_RPBE": [3.8, 3.1, 2.6]}}, "in_rev-vdW-DF2": {"bonded": "Co to 2 Al and 2 Co; C to 1 Co; N to 1 Al and 1 Co; O to 1 Al and 1 Co", "bonds_to_the_slab_Å": {"Co1–Co(s)": [2.41, 2.58], "Co1–Al(s)": [2.6, 2.82], "C2–Co(s)": [1.82], "N8–Co(s)": [1.84], "N8–Al(s)": [2.0], "O9–Al(s)": [1.98], "O9–Co(s)": [1.99]}, "own_bonds_Å": {"Co1–C2": 2.07, "C2–O3": 1.18, "Co1–C4": 1.77, "C4–O5": 1.15, "Co1–C6": 1.79, "C6–O7": 1.15, "Co1–N8": 1.98, "N8–O9": 1.47}, "bader_charge_e": -2.07, "bader_charges_e": {"Co1": 0.33, "C2": 0.7, "O3": -1.1, "C4": 0.9, "O5": -1.1, "C6": 0.91, "O7": -1.1, "N8": -0.76, "O9": -0.84}, "work_function_eV": {"clean": 5.0, "with_it": 5.64}, "d_band_centre_of_the_bonded_atoms_when_clean_eV": -0.72, "largest_move_of_a_slab_atom_Å": 0.19, "wavenumbers_cm-1": "44 49 58 74 81 115 125 164 182 241 273 312 341 356 395 403 437 461 475 492 515 536 570 629 1792 1988 2020", "poses_and_their_eV_above_it_on_the_structures_mesh": [["Co to 2 Al and 2 Co; C to 1 Co; N to 1 Al and 1 Co; O to 1 Al and 1 Co", 0.0], ["Co to 2 Al and 2 Co; C to 1 Al and 1 Co; O to 1 Al (×2); N to 1 Al and 1 Co", 0.19]], "structure_Å": "Co1 0.00 0.00 1.80; C2 1.40 1.52 1.77; O3 1.92 2.05 2.69; C4 -1.06 0.92 2.89; O5 -1.70 1.45 3.68; C6 0.96 -0.96 2.96; O7 1.50 -1.53 3.81; N8 -1.34 -1.33 1.21; O9 -1.06 -2.77 1.39; Al(s) -1.33 1.38 0.04; Al(s) 2.00 -1.00 0.07; Co(s) 1.19 1.38 -0.03; Co(s) -0.42 -1.01 -0.35; Al(s) -3.00 -0.92 0.17; Al(s) 0.38 -3.36 0.17; Co(s) -2.14 -3.27 -0.20"}, "doubts": ["Some of these results are doubtful; see the notes after them."], "notes_on_the_results": {"doubts": ["In DFT 3 of its 6 starts didn't stay whole, and the lowest of those became CoN(CO)3* + O*, so this minimum may be a high and short-lived one, whose energy is no guide to how strongly the face binds it."]}, "run_times": ["a search for a fragment's poses with the learned potential PET-MAD (73 atoms): 1,857 s on 16 vCPUs (AMD EPYC).", "relaxations with a learned potential, and not DFT (73 atoms): 24 s on one shared H100.", "rev-vdW-DF2 relaxation of a slab, 7 runs (64 to 73 atoms): 17 to 1,153 s each on 16 vCPUs (AMD EPYC, Intel Xeon).", "rev-vdW-DF2 single point on a slab, with a search for lower electronic states, 3 runs (64 to 73 atoms): 11 to 487 s each on 16 vCPUs (AMD EPYC).", "r²SCAN+rVV10 single point on a slab, with a search for lower electronic states, 2 runs (64 to 73 atoms): 66 to 123 s each on 16 vCPUs (AMD EPYC).", "optB88-vdW single point on a slab, with a search for lower electronic states, 2 runs (64 to 73 atoms): 23 to 48 s each on 16 vCPUs (AMD EPYC).", "RPBE single point on a slab, with a search for lower electronic states, 2 runs (64 to 73 atoms): 18 to 20 s each on 16 vCPUs (AMD EPYC).", "rev-vdW-DF2 force constants of an adsorbate by finite differences in the DFT code, 2 runs (73 atoms): 270 to 381 s each on 16 vCPUs (AMD EPYC)."]}